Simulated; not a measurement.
{"formula": "Y7CoS5", "space_group": "Cmcm", "property": "Bader charges", "method": {"name": "r²SCAN, with Bader's analysis of the density", "program": "our DFT code", "known_error": "In our tests on over 100 crystals, our DFT code's and VASP's mean charges of an element differed by 0.01 e in the median, and by about 0.3 e at most, in perchlorates, where our DFT code's match a calculation with all the electrons."}, "notes": ["Sites are numbered by element in the order of the structure's list, and are given only where an element's atoms differ by 0.05 e or more.", "A Bader charge is not an oxidation state: in a salt it's usually smaller, and in an alloy it also counts how the atoms share the space.", "Our own script averages the atoms' charges, and gives any maximum of the density on a bond between two like atoms of a non-metal or metalloid to those atoms.", "Electrons between the atoms, as in an electride, count as an atom's unless the density has a maximum there.", "The remaining notes are on the crystal's structure and ground state.", "r²SCAN can give a metal moments that are too large, or that the real one lacks, and can choose the wrong order."], "caution": "The crystal's structure or ground state is in some doubt; see the notes after the results.", "values": {"mean_charges_e": {"Y": 1.57, "Co": -2.54, "S": -1.69}, "charges_of_unlike_sites_e": {"Y1": 1.33, "Y2": 1.67, "Y3": 1.4, "Y4": 1.76}, "mean_basin_volumes_Å3": {"Y": 17.3, "Co": 36.6, "S": 26.8}}, "structure": {"cell": {"a": 3.848, "b": 12.88, "c": 23.532}, "sites": [["Y", "4c", 0, 0.4642, 0.25], ["Y", "8f", 0, 0.0901, 0.612], ["Y", "8f", 0, 0.1929, 0.1789], ["Y", "8f", 0, 0.3626, 0.5363], ["Co", "4c", 0, 0.8027, 0.25], ["S", "4a", 0, 0, 0], ["S", "8f", 0, 0.2757, 0.0708], ["S", "8f", 0, 0.4493, 0.6411]], "relaxed_in": "r²SCAN", "starting_structure": "a calculated one from the Alexandria database"}, "ground_state": {"method": "r²SCAN", "program": "our DFT code", "energy_above_hull_meV_per_atom": 5, "magnetic_order": "antiferromagnetic", "kind_of_order_is_decided_in_this_method": false}, "notes_on_the_results": {"notes": ["The remaining notes are on the crystal's structure and ground state.", "The magnetic order is undecided, since the lowest states are too close to rank with confidence."]}, "run_times": {"this_property": ["Our DFT code, r²SCAN single point with Bader charges (52 atoms, 108 k-points, spin-polarised): 15 min on 16 vCPUs (AMD EPYC)."]}}